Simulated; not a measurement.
{"material": "amorphous SiO₂/largely crystalline HfO₂ with an oxide layer of 75% Gd and 25% Ra", "family": "dipole layers between amorphous silica and largely crystalline hafnia", "design": {"dopant": "Gd", "codopant": "Ra", "share": 25}, "added_cations_1e14_per_cm2": {"Gd": 5.44, "Ra": 1.81}, "method": "Learned potentials made this structure. NEP89 quenched the two films, and PET-MAD relaxed them, and then, with every mass set to 25 u, melted the middle of the stack at 5000 K, held it at 3200 K for 4.5 ps, cooled it to 1400 K in 9 ps and then to 100 K, and relaxed it. r²SCAN in VASP at 420 eV (PAW, Γ point, dipole correction) then relaxed it for up to 12 steps, towards 0.12 eV/Å. Atoms tagged 0 stayed where the potentials put them, and those tagged 2 moved as one body. A threshold shift is the vacuum step of a blank, which is the same stack with a layer of HfO₂, less this stack's. The learned potential is poor for open 4f shells, so it melted Y in place of Gd, and only the DFT relaxation tells the two apart. There Gd is trivalent, with its 4f electrons held in the core, so their levels are left out of the gap. Our DFT code has no PAW file of Eu, Gd or Yb with 4f in the core, so VASP calculated these cells. The undoped ones are our DFT code's.", "check_against_measurements": "This method missed its check: for six elements, differences between mean shifts were 0.32 V off, where 0.25 was allowed and predicting no change gives 0.44. That supports a large change's direction, and not its size. The other quantities are unchecked. Measured with Gd alone, in other stacks: about −0.35 V from a cap of unknown dose, though +0.11 V without the gate's silicon overlayer (Caraveo-Frescas et al., Applied Physics Letters, 2012). No measured shift was compared for Ra.", "limits": "There is no silicon channel, gate metal or fixed charge, and the layer was put at the interface by hand. The potentials have no explicit long-range electrostatics. PET-MAD's energies favour large dipoles more than r²SCAN's do, so it probably exaggerates differences between layers. The slab's free faces can set its gap. The melt's height is fixed by an assumed volume for each oxide, which the added thickness mostly repeats.", "note": "This is one small glass. Its step scatters from glass to glass by 0.6 to 1.2 V, depending on the layer, so only the mean of many is a prediction. A state's shares are of its weight inside VASP's PAW spheres, and another division would give other shares.", "zero_of_the_shifts": "The blank only adds HfO₂ to HfO₂, which should shift nothing, yet its vacuum step lies 0.26 ± 0.05 V from that of the stack with no layer, for an unknown cause. So the zero of these shifts is unsure by about that much, and those from the blank were mostly more negative than the measured ones.", "threshold_shift_of_all_cells_V": {"mean": -0.665, "standard_error": 0.073, "cells": 128, "mean_from_the_stack_with_no_layer": -0.4}, "r2SCAN": {"vacuum_step_hafnia_less_silica_eV": -0.655, "slab_gap_eV": 4.114, "highest_filled_state_shares": {"Si": 0.0, "O": 0.88, "Hf": 0.12, "Gd": 0.0, "Ra": 0.0}, "lowest_empty_state_shares": {"Si": 0.0, "O": 0.14, "Hf": 0.82, "Gd": 0.04, "Ra": 0.0}, "threshold_shift_V": -0.585, "largest_force_left_eV_per_angstrom": 0.066, "dopants": {"Gd": {"effective_coordination_number": 5.5, "oxygen_bond_angstrom": 2.311, "share_of_its_oxygens_on_Si": 0.36, "share_of_its_oxygens_on_Hf": 0.75}, "Ra": {"effective_coordination_number": 6.95, "oxygen_bond_angstrom": 2.801, "share_of_its_oxygens_on_Si": 0.12, "share_of_its_oxygens_on_Hf": 1.0}}, "Si_O_Si_bridges": 43, "oxygens_on_one_Si": 10, "O_O_bonds": 0}, "structure_from_the_learned_potentials": {"cell_angstrom": [10.5, 10.5, 29.0], "elements": "Si Si O O O O Si Si O Si Si Si O O Si O O O O O Si Si Si O Si Si O O Si Si O Si O O O O O Si Si O O O O O O O O O O O Si O Si O O O Si O O O Si O O O O O O O O Si Si O O O O O Hf Hf Hf O O O Hf O O O O O Hf O Hf O Hf O O O O Hf O O Hf O Hf Hf Hf O O Hf Hf O Hf O O O O O Hf O O O O O Hf Hf Hf O Hf O Hf O O O O O O Hf O O O O O Hf O Hf O Gd O Gd O O Gd O O Gd O O O Ra Ra O Gd O Gd", "tags": "1110111010001000001010101001111100010000111001100100101001011110011001011121111112121222212121211222122211121122221211122121211222111122222211211111111111111111111", "positions_angstrom": [[1.16, 10.13, 11.788], [7.863, 1.322, 8.996], [2.537, 5.776, 9.439], [2.651, 1.291, 7.038], [4.45, 5.247, 12.794], [7.28, 8.148, 10.074], [6.284, 8.495, 11.311], [8.625, 1.405, 5.929], [9.989, 3.599, 11.801], [2.862, 2.906, 6.969], [1.826, 6.92, 8.322], [10.411, 3.842, 5.879], [6.033, 7.081, 12.07], [6.499, 3.457, 7.202], [7.624, 4.631, 7.246], [4.256, 3.054, 6.047], [7.015, 5.874, 6.422], [8.949, 10.359, 5.506], [2.337, 7.56, 11.942], [7.37, 8.236, 5.38], [9.572, 2.008, 11.622], [3.783, 0.12, 7.076], [3.638, 4.577, 9.578], [3.461, 9.398, 6.045], [1.001, 7.541, 11.053], [7.291, 8.768, 8.587], [8.755, 1.414, 7.572], [6.875, 5.566, 13.887], [3.052, 4.887, 13.558], [6.665, 4.211, 9.754], [0.455, 1.12, 11.773], [6.04, 5.48, 12.528], [2.096, 7.242, 5.175], [6.136, 8.044, 7.697], [7.091, 1.838, 5.443], [10.353, 5.589, 13.85], [9.135, 4.276, 6.792], [0.604, 6.722, 5.663], [6.324, 7.329, 6.233], [3.176, 3.6, 8.427], [2.346, 10.105, 10.7], [0.135, 8.901, 11.475], [6.863, 2.565, 9.503], [7.843, 4.937, 8.81], [9.776, 2.42, 5.297], [0.152, 6.158, 11.306], [1.186, 7.864, 9.439], [1.421, 3.504, 6.462], [3.222, 7.095, 7.498], [1.81, 4.432, 12.626], [3.409, 7.758, 6.02], [8.639, 8.682, 7.628], [0.268, 4.951, 12.408], [4.869, 7.239, 5.511], [4.855, 9.136, 10.853], [10.0, 7.893, 5.398], [8.78, 8.806, 5.979], [4.337, 1.189, 10.464], [7.026, 10.352, 8.834], [6.736, 4.561, 11.357], [4.058, 2.242, 11.664], [1.713, 10.01, 13.293], [3.686, 3.637, 10.921], [5.224, 0.85, 6.851], [3.758, 9.966, 8.537], [2.586, 6.208, 14.391], [5.231, 4.9, 9.326], [0.204, 5.249, 5.042], [0.657, 6.54, 7.28], [3.836, 10.201, 10.122], [5.748, 2.313, 6.33], [8.942, 1.44, 10.23], [3.176, 3.424, 19.319], [8.188, 3.584, 17.674], [7.793, 2.491, 23.952], [5.354, 7.88, 15.158], [4.869, 4.399, 19.728], [1.861, 4.939, 18.838], [9.895, 2.466, 17.289], [5.984, 2.18, 15.326], [8.317, 0.922, 17.527], [2.543, 5.995, 23.946], [7.138, 7.806, 19.571], [10.235, 2.494, 23.895], [1.151, 2.218, 20.425], [7.795, 5.989, 23.947], [2.536, 9.494, 23.95], [10.188, 7.746, 21.939], [8.939, 7.742, 23.525], [10.233, 10.484, 15.662], [6.352, 9.49, 22.425], [0.1, 3.902, 18.574], [8.94, 0.74, 23.527], [0.98, 6.197, 20.146], [7.466, 4.237, 22.136], [3.485, 3.815, 14.707], [10.367, 2.902, 15.524], [3.687, 0.742, 23.525], [4.939, 0.741, 21.94], [7.468, 0.738, 22.139], [7.309, 0.681, 19.54], [4.939, 7.74, 21.938], [3.687, 7.743, 23.522], [3.689, 4.243, 23.527], [6.626, 2.439, 17.144], [3.734, 5.854, 18.986], [6.244, 2.42, 20.215], [1.103, 5.995, 22.419], [8.961, 9.412, 16.654], [6.287, 9.542, 20.289], [6.353, 5.989, 22.424], [7.467, 7.742, 22.137], [4.939, 4.241, 21.942], [10.19, 0.742, 21.939], [8.795, 9.496, 19.638], [10.236, 5.994, 23.892], [0.628, 6.624, 15.433], [1.704, 8.268, 15.358], [2.416, 1.186, 15.542], [2.217, 7.746, 22.131], [2.218, 0.745, 22.134], [6.9, 8.399, 17.688], [6.352, 2.488, 22.425], [5.48, 9.493, 16.374], [1.1, 9.495, 22.42], [3.785, 9.434, 17.357], [10.493, 0.799, 19.893], [10.231, 9.495, 23.895], [1.104, 2.494, 22.422], [2.542, 2.494, 23.951], [5.87, 0.749, 18.001], [5.501, 3.848, 17.905], [0.705, 1.016, 18.032], [9.238, 7.658, 15.528], [4.978, 9.49, 23.893], [8.94, 4.239, 23.523], [4.984, 2.49, 23.899], [4.985, 5.994, 23.898], [7.788, 9.491, 23.958], [2.218, 4.244, 22.136], [0.079, 8.542, 17.77], [10.407, 7.924, 19.675], [10.19, 4.24, 21.937], [3.985, 1.831, 14.518], [8.811, 6.682, 19.491], [8.836, 4.294, 19.804], [7.402, 9.764, 15.329], [6.889, 0.786, 13.64], [1.508, 5.73, 17.016], [8.862, 1.982, 19.874], [3.17, 8.375, 13.717], [8.788, 1.584, 12.97], [6.977, 9.339, 12.512], [1.727, 9.927, 16.753], [5.336, 2.125, 12.696], [2.915, 1.873, 12.783], [4.756, 10.401, 14.635], [4.456, 5.775, 16.42], [3.596, 0.78, 19.629], [1.062, 9.541, 20.278], [7.391, 7.68, 14.183], [6.352, 5.958, 20.181], [0.652, 1.414, 14.202]]}, "structure_after_r2SCAN": {"cell_angstrom": [10.5, 10.5, 29.0], "elements": "Si Si O O O O Si Si O Si Si Si O O Si O O O O O Si Si Si O Si Si O O Si Si O Si O O O O O Si Si O O O O O O O O O O O Si O Si O O O Si O O O Si O O O O O O O O Si Si O O O O O Hf Hf Hf O O O Hf O O O O O Hf O Hf O Hf O O O O Hf O O Hf O Hf Hf Hf O O Hf Hf O Hf O O O O O Hf O O O O O Hf Hf Hf O Hf O Hf O O O O O O Hf O O O O O Hf O Hf O Gd O Gd O O Gd O O Gd O O O Ra Ra O Gd O Gd", "tags": "1110111010001000001010101001111100010000111001100100101001011110011001011121111112121222212121211222122211121122221211122121211222111122222211211111111111111111111", "positions_angstrom": [[1.138, 10.182, 11.741], [7.845, 1.325, 8.983], [2.517, 5.781, 9.416], [2.651, 1.291, 7.038], [4.342, 5.356, 12.659], [7.293, 8.143, 10.062], [6.288, 8.495, 11.293], [8.625, 1.405, 5.929], [9.945, 3.655, 11.689], [2.862, 2.906, 6.969], [1.826, 6.92, 8.322], [10.411, 3.842, 5.879], [6.066, 7.077, 12.038], [6.499, 3.457, 7.202], [7.624, 4.631, 7.246], [4.256, 3.054, 6.047], [7.015, 5.874, 6.422], [8.949, 10.359, 5.506], [2.286, 7.589, 11.881], [7.37, 8.236, 5.38], [9.571, 2.055, 11.552], [3.783, 0.12, 7.076], [3.634, 4.599, 9.561], [3.461, 9.398, 6.045], [0.958, 7.596, 10.992], [7.291, 8.768, 8.587], [8.755, 1.414, 7.572], [6.713, 5.529, 13.914], [2.978, 4.951, 13.47], [6.651, 4.223, 9.75], [0.462, 1.181, 11.667], [5.96, 5.484, 12.509], [2.096, 7.242, 5.175], [6.136, 8.044, 7.697], [7.091, 1.838, 5.443], [10.248, 5.675, 13.718], [9.135, 4.276, 6.792], [0.604, 6.722, 5.663], [6.324, 7.329, 6.233], [3.176, 3.6, 8.427], [2.348, 10.118, 10.68], [0.103, 8.96, 11.408], [6.844, 2.573, 9.487], [7.843, 4.937, 8.81], [9.776, 2.42, 5.297], [0.11, 6.204, 11.18], [1.187, 7.917, 9.384], [1.421, 3.504, 6.462], [3.222, 7.095, 7.498], [1.733, 4.466, 12.548], [3.409, 7.758, 6.02], [8.639, 8.682, 7.628], [0.204, 5.011, 12.304], [4.869, 7.239, 5.511], [4.854, 9.121, 10.828], [10.0, 7.893, 5.398], [8.78, 8.806, 5.979], [4.349, 1.187, 10.437], [7.026, 10.352, 8.834], [6.693, 4.568, 11.349], [4.045, 2.256, 11.62], [1.665, 10.066, 13.25], [3.675, 3.647, 10.883], [5.224, 0.85, 6.851], [3.758, 9.966, 8.537], [2.476, 6.248, 14.309], [5.224, 4.924, 9.299], [0.204, 5.249, 5.042], [0.657, 6.54, 7.28], [3.839, 10.198, 10.118], [5.748, 2.313, 6.33], [8.927, 1.446, 10.192], [3.024, 3.477, 19.186], [8.061, 3.673, 17.54], [7.633, 2.554, 23.784], [5.276, 7.973, 15.049], [4.704, 4.43, 19.581], [1.722, 4.996, 18.738], [9.771, 2.573, 17.193], [5.929, 2.253, 15.251], [8.22, 1.0, 17.397], [2.383, 6.058, 23.778], [6.989, 7.853, 19.454], [10.075, 2.556, 23.727], [0.983, 2.284, 20.273], [7.635, 6.052, 23.779], [2.376, 9.557, 23.782], [10.028, 7.809, 21.77], [8.78, 7.805, 23.357], [10.15, 10.559, 15.509], [6.193, 9.553, 22.257], [-0.043, 3.989, 18.461], [8.78, 0.802, 23.359], [0.832, 6.276, 20.008], [7.306, 4.3, 21.968], [3.453, 3.877, 14.59], [10.312, 3.04, 15.458], [3.527, 0.804, 23.357], [4.779, 0.803, 21.772], [7.308, 0.801, 21.971], [7.181, 0.728, 19.397], [4.779, 7.802, 21.77], [3.527, 7.806, 23.354], [3.529, 4.305, 23.359], [6.497, 2.538, 17.069], [3.576, 5.909, 18.932], [6.113, 2.496, 20.047], [0.943, 6.058, 22.251], [8.912, 9.515, 16.542], [6.167, 9.605, 20.149], [6.193, 6.052, 22.256], [7.307, 7.805, 21.969], [4.779, 4.304, 21.774], [10.03, 0.804, 21.771], [8.668, 9.576, 19.489], [10.076, 6.057, 23.724], [0.542, 6.67, 15.328], [1.595, 8.311, 15.256], [2.397, 1.292, 15.485], [2.057, 7.809, 21.963], [2.058, 0.808, 21.966], [6.751, 8.425, 17.586], [6.192, 2.55, 22.257], [5.413, 9.561, 16.297], [0.94, 9.558, 22.252], [3.722, 9.419, 17.24], [10.346, 0.858, 19.739], [10.071, 9.558, 23.726], [0.944, 2.557, 22.254], [2.382, 2.557, 23.783], [5.765, 0.801, 17.852], [5.342, 3.942, 17.752], [0.548, 1.096, 17.886], [9.194, 7.717, 15.475], [4.818, 9.553, 23.725], [8.78, 4.302, 23.354], [4.824, 2.553, 23.731], [4.826, 6.057, 23.73], [7.628, 9.554, 23.79], [2.058, 4.307, 21.968], [-0.019, 8.64, 17.664], [10.264, 7.993, 19.539], [10.03, 4.303, 21.769], [3.965, 1.906, 14.452], [8.672, 6.779, 19.334], [8.633, 4.395, 19.674], [7.337, 9.803, 15.27], [6.894, 0.837, 13.596], [1.388, 5.803, 16.925], [8.72, 2.036, 19.715], [3.147, 8.423, 13.674], [8.817, 1.642, 12.916], [6.97, 9.365, 12.47], [1.662, 9.986, 16.656], [5.318, 2.182, 12.645], [2.894, 1.887, 12.72], [4.717, 10.489, 14.564], [4.303, 5.934, 16.349], [3.451, 0.821, 19.482], [0.907, 9.606, 20.141], [7.325, 7.664, 14.164], [6.236, 5.995, 20.041], [0.633, 1.555, 14.124]]}, "run_times": ["melt and quench of 2 cells with the learned potential PET-MAD, 64 runs (163 atoms): 2,218 to 5,334 s each on 4 vCPUs (AMD EPYC, Intel Xeon).", "r²SCAN relaxation in VASP, 128 runs (163 atoms): 1,166 to 4,806 s each on 16 vCPUs (AMD EPYC, Intel Xeon).", "HSE06 single point in VASP, 4 runs (163 atoms): 1,309 to 2,585 s each on 16 vCPUs (AMD EPYC, Intel Xeon)."]}